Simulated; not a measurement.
{"title": "Diffusion of Bi through Os, by vacancies", "series": ["Bi in elemental metals, on the host's site", "Guests in Os, on the host's site"], "method": "Plane-wave PAW DFT in our DFT code, in a neutral periodic cell of the ideal crystal, of fixed size, at 0 K, with no zero-point energy or spin–orbit coupling. The learned potential PET-OMat-S 1.0 proposed starting structures, and gives none of the values. r²SCAN relaxed them with quicker settings: a 3×3×2 k-mesh, a smearing of 0.2 eV, coarser grids, larger cores for a host's late metals, and plane waves that fade out around 390 eV. r²SCAN's energies are single points at those structures, on a 6×6×5 mesh (interpolated from a coarser one) with that cutoff at 570 eV and a search for lower electronic and magnetic states, and are extrapolated from a smearing of 0.1 eV to none. PBEsol, RPBE and optB86b-vdW gave single points on the coarse mesh, with spin only where r²SCAN has moments and with those structures stretched to each one's own lattice, and take r²SCAN's correction for the mesh.", "search": "The potential found 7 forms and tried 47 paths between them. r²SCAN then made 8 relaxations, screened the saddles that could matter by single points, and made 8 climbing-image elastic bands, from bent starts. No saddle's vibrations were calculated. The search allows one vacancy, within 4.9 Å of the guest, and at most one host atom on a wrong site, so it leaves out clusters of vacancies. This is diffusion through the perfect lattice, while in a real film grain boundaries are often much faster.", "definitions": "The migration barrier is the highest saddle of the lowest path found on which the guest can travel without end, over the defect's lowest form. The pair has to travel as a whole, so the vacancy must also get round the guest, or leave it and come back. A binding energy is positive where the two attract. The activation energies are the highest saddle over the lone guest on its site, with and without the cost of making the vacancy, and hold at low temperature while few guests are paired. But where a vacancy costs less than the binding energy, most guests on these sites are paired in equilibrium, so the one with equilibrium vacancies counts from the pair, and equals the migration barrier. Clusters aren't allowed for. A guest that prefers another sort of site has to pay that difference too. A removed host atom joins the host. A relaxation volume is by how much the defect would swell the crystal at a fixed shape (which the bulk modulus also assumes), and directions are on the conventional cell's three axes.", "known_errors": "Against measurements, the main method's activation energies were 7% off on average (0.23 eV, and at worst 32% too low, for Pt in Pt) for self-diffusion in 9 metals, and 6% off on average (0.22 eV, and at worst 17% too high, for Al in Zr) for 14 solutes in Ni, W, Ti and Zr. Differences between guests in one host were off by 0.28 eV, which is 74% of their mean size, and 10 of the 11 over 0.3 eV had the right sign. That misses our mark for the differences. The barrier wasn't checked apart from the other terms. In tests, a final mesh 1.6 times as dense moved 9 barriers by 0.01 eV on average (0.4% of their size, and 0.03 eV at most), and 21 vacancies' formation energies by 0.03 eV on average (1.4% of their size, and 0.13 eV at most). Cells of twice the size moved 14 barriers by 0.09 eV on average (3.0% of their size, and 0.39 eV at most), and 12 vacancies' formation energies by 0.07 eV on average (2.3% of their size, and 0.29 eV at most). VASP in our DFT code's place moved 7 barriers by 0.01 eV on average (0.3% of their size, and 0.02 eV at most), and 4 vacancies' formation energies by 0.01 eV on average (0.3% of their size, and 0.02 eV at most). The search can miss a lower path or form. Of 53 routes that a test searched again, twice as hard and with other potentials, 4 ended with a saddle or a resting form over 0.1 eV lower, and 2 with one that much higher, by up to 23% of the barrier. Binding energies are less sure in proportion. The denser mesh moved 7 of them by 0.03 eV on average (9% of their size, and 0.06 eV at most), and the larger cells moved 10 by 0.04 eV (10%, and 0.14 eV at most).", "host": {"name": "Os", "structure": "hexagonal close-packed", "space_group": "P6_3/mmc (194)", "r²SCAN lattice constants, Å": [2.738, 2.738, 4.318], "r²SCAN bulk modulus, GPa": 427, "supercell": "96 sites, at least 10.95 Å from their images"}, "values": {"migration barrier, eV": {"r²SCAN": 3.56, "PBEsol": 3.59, "RPBE": 3.3, "optB86b-vdW": 3.4}, "vacancy's formation energy, eV": {"r²SCAN": 3.27, "PBEsol": 3.48, "RPBE": 3.08, "optB86b-vdW": 3.31}, "activation energy with equilibrium vacancies, eV": {"r²SCAN": 5.53, "PBEsol": 5.77, "RPBE": 5.13, "optB86b-vdW": 5.46}, "binding energy of the lowest pair, eV": {"r²SCAN": 1.31, "PBEsol": 1.3, "RPBE": 1.24, "optB86b-vdW": 1.25}, "activation energy at a fixed concentration of vacancies, eV": {"r²SCAN": 2.25, "PBEsol": 2.29, "RPBE": 2.06, "optB86b-vdW": 2.15}, "r²SCAN binding energy of a pair 4.74 Å apart, partly with the quicker settings, eV": 0.06, "the path's highest hop that moves the guest": {"in which": "the guest moves 2.25 Å", "its top over the lowest pair, eV": {"r²SCAN": 0.9, "PBEsol": 0.91, "RPBE": 0.8, "optB86b-vdW": 0.85}}, "directions": "That barrier is for travel within the (0 0 1) plane or any equivalent. A vacancy that goes further than 4.9 Å from the guest wasn't tried, and might open more directions at that barrier.", "migration barrier in all three dimensions (an upper bound), eV": {"r²SCAN": 3.69, "PBEsol": 3.72, "RPBE": 3.44, "optB86b-vdW": 3.52}, "agreement": "r²SCAN, PBEsol, RPBE and optB86b-vdW put the migration barrier from 3.30 to 3.59 eV, a spread of 8% of r²SCAN's value."}, "rates": {"about": "Each is log₁₀ of a rate in s⁻¹, as ν exp(−E/kT) with that functional's energy. ν is 3.5 THz, the frequency in a sine-shaped well of the limiting hop's r²SCAN height, length and mass. That leaves out the entropy and the number of equivalent hops, which can add two or more decades, and an error of 0.1 eV is 0.75 decades at 400 °C.", "one pair's passages over the highest saddle": {"100 °C": {"r²SCAN": -35.6, "PBEsol": -35.9, "RPBE": -32.0, "optB86b-vdW": -33.4}, "400 °C": {"r²SCAN": -14.1, "PBEsol": -14.3, "RPBE": -12.2, "optB86b-vdW": -12.9}, "800 °C": {"r²SCAN": -4.2, "PBEsol": -4.3, "RPBE": -2.9, "optB86b-vdW": -3.4}}, "one guest atom's, with equilibrium vacancies": {"100 °C": {"r²SCAN": -62.1, "PBEsol": -65.4, "RPBE": -56.8, "optB86b-vdW": -61.2}, "400 °C": {"r²SCAN": -28.8, "PBEsol": -30.6, "RPBE": -25.9, "optB86b-vdW": -28.3}, "800 °C": {"r²SCAN": -13.4, "PBEsol": -14.5, "RPBE": -11.6, "optB86b-vdW": -13.1}}}, "the lowest form, in r²SCAN": {"form": "The guest is on a site of Os, 0.28 Å from its centre. Empty site: Os (2.4 Å from the guest).", "guest's nearest atoms' distances, Å": {"Os": [2.68, 2.68, 2.71, 2.71, 2.82, 2.82, 2.86, 2.94, 2.94, 2.95, 2.95]}, "guest's Bader charge, e": 0.61, "guest's Bader volume, Å³": 16.7, "guest's moment, μB": 0.0, "relaxation volume, Å³": 3.8, "atoms around the guest (x y z from it, Å)": "Os -0.16 1.74 2.03; Os -1.59 -0.74 2.03; Os 2.69 0.08 -0.26; Os 1.28 -2.37 -0.26; Os 1.28 2.51 -0.21; Os -1.53 -2.36 -0.21; Os 1.26 -0.73 -2.45; Os -1.52 -0.72 -2.42; Os -0.14 1.67 -2.42; Os -1.55 2.50 -0.22; Os -2.94 0.09 -0.22"}, "the highest saddle, in r²SCAN": {"on a hop in which": "an atom of Os moves 2.66 Å", "that atom's nearest atoms' distances, Å": {"Os": [2.42, 2.47, 2.47, 2.58, 2.86, 2.86, 2.88, 2.88]}, "guest's nearest atoms' distances, Å": {"Os": [2.71, 2.71, 2.76, 2.76, 2.78, 2.79, 2.83, 2.83, 2.86, 2.93, 2.93, 3.37]}, "guest's Bader charge, e": 0.62, "guest's Bader volume, Å³": 15.9, "guest's moment, μB": 0.0, "relaxation volume, Å³": 7.1, "atoms around the guest (x y z from it, Å)": "Os -0.10 1.57 -2.20; Os -0.10 1.57 2.20; Os 1.33 -0.92 -2.23; Os 1.33 -0.92 2.23; Os 2.77 -0.16 0.00; Os -1.69 2.23 0.00; Os -1.48 -0.92 -2.23; Os -1.48 -0.92 2.23; Os 1.30 -2.55 0.00; Os -1.48 -2.53 0.00; Os -2.93 -0.14 0.00; Os 0.46 3.34 0.00"}, "path": {"about": "Energies here are r²SCAN's with the quicker settings, over form A, which is the lowest with the final ones. These hops can be repeated without end, and each round advances the guest by 2.37 Å along [2 1 0] on average.", "forms": {"A": {"energy, eV": 0.0, "form": "The guest is on a site of Os, 0.28 Å from its centre. Empty site: Os (2.4 Å from the guest)."}, "B": {"energy, eV": 0.22, "form": "The guest is on a site of Os, 0.24 Å from its centre. Empty site: Os (2.5 Å from the guest)."}, "C": {"energy, eV": 1.25, "form": "The guest is on a site of Os, 0.0 Å from its centre. Empty site: Os (4.7 Å from the guest)."}, "D": {"energy, eV": 1.25, "form": "The guest is on a site of Os, 0.0 Å from its centre. Empty site: Os (4.7 Å from the guest)."}}, "hops": [{"from": "B", "to": "C", "in which": "an atom of Os moves 2.66 Å", "top, eV": 3.65}, {"from": "C", "to": "B", "in which": "an atom of Os moves 2.66 Å", "top, eV": 3.65}, {"from": "B", "to": "D", "in which": "an atom of Os moves 2.63 Å", "top, eV": 3.52}, {"from": "D", "to": "B", "in which": "an atom of Os moves 2.63 Å", "top, eV": 3.52}, {"from": "B", "to": "B", "in which": "the guest moves 2.25 Å", "top, eV": 0.93}]}, "run_times": ["r²SCAN relaxation of the perfect supercell, in our DFT code (96 atoms): 90 s on 16 vCPUs (AMD EPYC).", "r²SCAN single points at the full cutoff, on the fine mesh with a search for lower electronic states, and on the coarse mesh, in our DFT code, 2 runs (95 to 96 atoms): 1,422 to 1,762 s each on 16 vCPUs (AMD EPYC).", "single points in PBEsol, RPBE, optB86b-vdW, in our DFT code, 2 runs (95 to 96 atoms): 238 to 382 s each on 8 vCPUs (AMD EPYC).", "relaxations of a reference crystal or molecule in each functional, in our DFT code, 4 runs (2 to 6 atoms): 12 to 101 s each on 8 vCPUs (AMD EPYC, AMD EPYC 9755).", "a search for forms and paths with the learned potential PET-OMat-S 1.0, which only proposes structures (95 atoms): 302 s on 8 vCPUs (AMD EPYC).", "a stretch of the search for the lowest path, which is many r²SCAN relaxations and elastic bands, in our DFT code (95 atoms): 190 s on one H100.", "r²SCAN single points at the full cutoff, on the fine mesh with a search for lower electronic states, and on the coarse mesh, in our DFT code, 7 runs (95 to 96 atoms): 41 to 57 s each on one H100.", "single points in PBEsol, RPBE, optB86b-vdW, in our DFT code, 2 runs (95 to 96 atoms): 13 to 55 s each on one H100.", "a search for single sites' forms with the learned potential PET-OMat-S 1.0, which only proposes structures, 2 runs (95 to 96 atoms): 34 to 122 s each on 4 vCPUs (AMD EPYC).", "r²SCAN relaxations of one site, in our DFT code, 2 runs (95 to 96 atoms): 135 to 202 s each on 8 vCPUs (AMD EPYC, AMD EPYC 9755)."]}